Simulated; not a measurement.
{"formula": "Fr2NaHoBr6", "space_group": "Fm-3m", "property": "band gap", "method": {"name": "HSE06, without phonons or spin–orbit coupling, but for the values that name the coupling", "program": "our DFT code", "known_error": "In our tests on ten ionic halides to which it gave 4 to 6 eV, HSE06 was 1.1 to 2.6 eV narrower than the measured band gap."}, "notes": ["Real 4f levels can lie within the gap, and absorb light below it.", "The remaining notes are on the crystal's structure and ground state.", "Nearly all the compounds of Fr from which the hull is built are copies of like elements' compounds, so a missing competing phase is likelier than usual.", "Ho is calculated as trivalent, with its 4f electrons held in the core, so their moment and levels are left out. Its PAW file is pslibrary's, regenerated with an added f projector that was set by agreement with VASP.", "The ground state's values with spin–orbit coupling are our DFT code's without it, plus the changes that VASP finds in r²SCAN, since our DFT code can't add it with our PAW files that hold 4f electrons in the core."], "caution": "The crystal's structure or ground state is in some doubt; see the notes after the results.", "structure": {"cell": {"a": 11.229}, "sites": [["Fr", "8c", 0.25, 0.25, 0.25], ["Na", "4a", 0, 0, 0], ["Ho", "4b", 0.5, 0.5, 0.5], ["Br", "24e", 0.2546, 0, 0]], "relaxed_in": "r²SCAN+rVV10", "starting_structure": "a guess, made by putting other elements into another crystal's structure, with its cell estimated from like compounds, by learned potentials and a fit to DFT's volumes"}, "values": {"band_gap_eV": 5.58, "gap_type": "direct", "valence_top_at": "Γ", "conduction_bottom_at": "Γ", "least_direct_gap_eV": 5.58, "band_gap_with_spin_orbit_eV": 5.42, "least_direct_gap_with_spin_orbit_eV": 5.42}, "ground_state": {"method": "r²SCAN+rVV10", "program": "our DFT code", "energy_above_hull_meV_per_atom": 0, "band_gap_eV": 4.87, "band_gap_with_spin_orbit_eV": 4.7, "magnetic_order_without_4f_moments": "none"}, "notes_on_the_results": {"notes": ["The gap with spin–orbit coupling is HSE06's, less the 0.16 eV that the coupling takes from the gap in VASP's r²SCAN on this structure. That is only an estimate, and may be too wide, since VASP's band edges weren't searched for. The least direct gap with it is estimated in the same way. The coupling can't be added in our DFT code, since our PAW files with 4f electrons in the core are only scalar-relativistic.", "The remaining notes are on the crystal's structure and ground state.", "The ground state's band edges weren't searched for again with spin–orbit coupling, so its gap with that may be too wide."]}, "run_times": {"this_property": ["Our DFT code, HSE06 single point with band energies (10 atoms, 16 k-points, bands at 2 k-points): 1.9 min on 16 vCPUs (Intel Xeon)."]}}